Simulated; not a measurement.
{"formula": "TaIr3", "space_group": "Pm-3m", "property": "plasma frequency and Fermi velocity", "method": {"name": "r²SCAN", "program": "The DFT code and BoltzTraP2 26.3.1", "known_error": "In our tests on 28 metals, its plasma frequencies missed the measured ones by 13% in the median and were mostly too high, most of all in the magnets Fe and FeSn, at 1.7 and 2.6 times the measured."}, "notes": ["BoltzTraP2 interpolated the bands from 330 irreducible k-points. The sums over the Fermi surface are at 300 K, without spin–orbit coupling. The plasma frequency is Drude's, unscreened. All electrons are taken to have one mean free path λ, which isn't calculated. Correlations that make electrons heavier are left out."], "values": {"plasma_frequency_eV": 5.45, "rms_fermi_velocity_1e5_m_per_s": 7.96, "resistivity_times_mean_free_path_1e-16_ohm_m2": 13.8}, "structure": {"cell": {"a": 3.898}, "sites": [["Ta", "1a", 0, 0, 0], ["Ir", "3c", 0, 0.5, 0.5]], "relaxed_in": "r²SCAN", "starting_structure": "a measured one from the Crystallography Open Database"}, "ground_state": {"method": "r²SCAN", "program": "dft", "energy_above_hull_meV_per_atom": 0, "magnetic_order": "none"}, "run_times": {"this_property": ["r²SCAN single point with band energies, 5 runs (4 atoms, 686 k-points): from 4 s (bands at 60 k-points) to 16 s (bands at 320 k-points) on 4 vCPUs, summing to 49 s.", "BoltzTraP2, band interpolation and Boltzmann transport, 3 runs (4 atoms, 6 bands): from 13 s (60 irreducible k-points) to 19 s (330 irreducible k-points) on 4 vCPUs (AMD EPYC), summing to 46 s.", "Together these used 6.3 vCPU-minutes."]}}